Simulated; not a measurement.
{"guest": "Al", "face": "Rh(211)", "about": "Al in place of Rh, from the face inwards. That bears on whether it gathers at the face of a growing film of Rh, or is buried in it. The face was cut from the crystal with a = 3.81 Å. It has (111) terraces three atoms wide, between (100) steps. In r²SCAN+rVV10 a thinner clean slab has a lower magnetic state, which isn't used.", "method": "Plane-wave PAW DFT in VASP 6.6.1, with its usual datasets at 450 eV. rev-vdW-DF2 made the structures, from the proposals of the learned potential PET-MAD. RPBE, BEEF-vdW and r²SCAN+rVV10 are single points on those, with all lengths scaled to each one's own lattice. The face is an ideal one, in a small cell with no other defect, and energies are electronic unless they say otherwise. The slab is Rh56, 10.0 Å thick with its lowest 16 atoms held, in a cell of 0.71 nm² by 23.6 Å. Its k-mesh is 3×3 for structures and 4×4 shifted for energies, which are extrapolated from a Gaussian smearing of 0.2 eV, and have a dipole correction. The slab's runs have no spin, and each state was tested for a magnet from one start in rev-vdW-DF2. Against rev-vdW-DF2's, lengths are +1.2% in RPBE, +1.2% in BEEF-vdW, -0.3% in r²SCAN+rVV10. The guest is counted from solid Al, and the atom that it replaces from solid Rh.", "search": "One Rh atom was replaced in each of 4 of its planes. At each site, PET-MAD relaxed 32 starts up to 1.5 Å off the site, and DFT the lowest one or two that stayed within 2.4 Å of it and left the other atoms on theirs. Any structure in which whole planes of the film had slid was set aside, even if lower, since these values are for the unfaulted film. The guest may be lower between the atoms, on top of the face, or where a neighbour has filled the site, none of which is sought here, and nor is any barrier.", "known_errors": ["Our check against measurements, mostly quoted ones, had only lone atoms in pure metals, with no halogen and only two on a lattice site. It added the interstitials' zero-point energies. For the deepest H's energy against the enthalpy of solution in the bulk, in 14 cases (H), rev-vdW-DF2 was off by a mean 0.11 eV (24% of their mean size), and by 21% in the changes between them, which met our mark. The first figure is 42% in RPBE, 52% in BEEF-vdW and 23% in r²SCAN+rVV10. For the face's state against the deepest, beside the enthalpy of segregation, in 15 cases (C, S, Si and H), rev-vdW-DF2 was off by a mean 0.29 eV (23% of their mean size), and by 56% in the changes between them, which missed our mark. The first figure is 25% in RPBE, 25% in BEEF-vdW and 30% in r²SCAN+rVV10. Those on a lattice site were off by 0.70 eV (50%) and 0.75 eV (79%), against measurements that we had marked beforehand as weak.", "In random samples, the differences between a case's states and tops moved by a mean 0.01 eV (1% of their mean size) and at most 0.10 eV, in 174 cases, with two more k-points each way in rev-vdW-DF2. Lone atoms' formation energies then moved by a mean 0.01 eV (1% of their mean size) and at most 0.14 eV, in 171 cases. The Bader charges' grid wasn't tested.", "Our DFT code, a second code with its own datasets, differed on the energies between states and tops by a mean 0.02 eV (1% of their mean size) and at most 0.14 eV, in 122 cases, and in r²SCAN+rVV10 by a mean 0.02 eV (1% of their mean size) and at most 0.15 eV, in 122 cases. It didn't repeat the formation energies.", "On lattice sites, a larger slab moved those differences in rev-vdW-DF2 by a mean 0.11 eV (13% of their mean size) and at most 0.53 eV, in 18 cases, and the formation energies by a mean 0.09 eV (5% of their mean size) and at most 0.59 eV, in 20 cases.", "Between the atoms, a larger slab moved those differences in rev-vdW-DF2 by a mean 0.08 eV (4% of their mean size) and at most 0.37 eV, in 9 cases, and the formation energies by a mean 0.05 eV (4% of their mean size) and at most 0.20 eV, in 9 cases.", "With three times the starts, on the same potential, 1 of 119 states and 1 of 15 tops were new or over 0.05 eV lower."], "sites": [{"site_under_the_outermost_atoms_Å": 0.0, "the_guest_lies": "in the site", "formation_energy_eV": {"rev-vdW-DF2": -2.3, "RPBE": -2.06, "BEEF-vdW": -2.08, "r²SCAN+rVV10": -2.38, "range": "0.32 eV, 15% of their mean size", "signs": "agree"}, "energy_over_that_at_4.5_Å_eV": {"rev-vdW-DF2": -0.65, "RPBE": -0.38, "BEEF-vdW": -0.37, "r²SCAN+rVV10": -0.63, "range": "0.28 eV, 55% of their mean size", "signs": "agree"}, "in_rev-vdW-DF2": {"move_off_the_site_Å": 0.04, "height_over_the_clean_face's_outermost_atoms_Å": -0.03, "nearest_neighbours_Å": {"Rh": [2.58, 2.58, 2.63, 2.63, 2.63, 2.7, 2.7]}, "bader_charge_e": 1.43, "largest_move_of_a_film_atom_Å": 0.03, "it_and_its_neighbours_Å": "Al 0.00 0.00 -0.03; Rh 0.91 0.99 -2.23; Rh -0.79 -1.09 -2.23; Rh -0.82 2.40 -0.72; Rh -2.52 0.32 -0.72; Rh 1.76 -1.43 -1.37; Rh 1.72 2.08 0.01; Rh -1.69 -2.10 0.01"}}, {"site_under_the_outermost_atoms_Å": 0.7, "the_guest_lies": "in the site", "formation_energy_eV": {"rev-vdW-DF2": -2.31, "RPBE": -2.18, "BEEF-vdW": -2.2, "r²SCAN+rVV10": -2.43, "range": "0.25 eV, 11% of their mean size", "signs": "agree"}, "energy_over_that_at_4.5_Å_eV": {"rev-vdW-DF2": -0.67, "RPBE": -0.5, "BEEF-vdW": -0.49, "r²SCAN+rVV10": -0.68, "range": "0.19 eV, 32% of their mean size", "signs": "agree"}, "in_rev-vdW-DF2": {"move_off_the_site_Å": 0.06, "height_over_the_clean_face's_outermost_atoms_Å": -0.68, "nearest_neighbours_Å": {"Rh": [2.59, 2.59, 2.63, 2.64, 2.67, 2.67, 2.7, 2.7, 2.74]}, "bader_charge_e": 1.73, "largest_move_of_a_film_atom_Å": 0.08, "it_and_its_neighbours_Å": "Al 0.00 0.00 -0.68; Rh 0.83 -2.36 0.00; Rh 2.48 -0.34 0.00; Rh -0.81 2.40 -1.40; Rh -2.51 0.32 -1.40; Rh 0.88 1.01 -2.99; Rh -0.81 -1.06 -2.99; Rh 1.75 2.06 -0.71; Rh -1.67 -2.13 -0.71; Rh 1.75 -1.43 -2.24"}}, {"site_under_the_outermost_atoms_Å": 2.2, "the_guest_lies": "in the site", "formation_energy_eV": {"rev-vdW-DF2": -2.12, "RPBE": -2.13, "BEEF-vdW": -2.15, "r²SCAN+rVV10": -2.27, "range": "0.15 eV, 7% of their mean size", "signs": "agree"}, "energy_over_that_at_4.5_Å_eV": {"rev-vdW-DF2": -0.47, "RPBE": -0.45, "BEEF-vdW": -0.44, "r²SCAN+rVV10": -0.53, "range": "0.09 eV, 19% of their mean size", "signs": "agree"}, "in_rev-vdW-DF2": {"move_off_the_site_Å": 0.02, "height_over_the_clean_face's_outermost_atoms_Å": -2.24, "nearest_neighbours_Å": {"Rh": [2.57, 2.57, 2.64, 2.64, 2.67, 2.67, 2.69, 2.69, 2.69, 2.69, 2.75, 2.75]}, "bader_charge_e": 1.99, "largest_move_of_a_film_atom_Å": 0.05, "it_and_its_neighbours_Å": "Al 0.00 0.00 -2.24; Rh 0.83 1.04 -0.04; Rh -0.85 -1.02 -0.04; Rh 1.69 -1.38 -3.72; Rh -1.68 1.37 -0.73; Rh 0.87 1.04 -4.54; Rh -0.85 -1.06 -4.54; Rh -0.85 2.43 -3.00; Rh -2.55 0.35 -3.00; Rh 1.72 2.07 -2.23; Rh -1.68 -2.10 -2.23; Rh 2.58 -0.36 -1.38; Rh 0.87 -2.46 -1.38"}}, {"site_under_the_outermost_atoms_Å": 4.5, "the_guest_lies": "in the site", "formation_energy_eV": {"rev-vdW-DF2": -1.64, "RPBE": -1.68, "BEEF-vdW": -1.71, "r²SCAN+rVV10": -1.74, "range": "0.10 eV, 6% of their mean size", "signs": "agree"}, "in_rev-vdW-DF2": {"move_off_the_site_Å": 0.01, "height_over_the_clean_face's_outermost_atoms_Å": -4.55, "nearest_neighbours_Å": {"Rh": [2.66, 2.66, 2.67, 2.67, 2.67, 2.67, 2.68, 2.69, 2.69, 2.69, 2.71, 2.71]}, "bader_charge_e": 1.95, "largest_move_of_a_film_atom_Å": 0.02, "it_and_its_neighbours_Å": "Al 0.00 0.00 -4.55; Rh 0.87 1.02 -6.86; Rh -0.82 -1.05 -6.86; Rh -0.84 2.42 -5.31; Rh -2.54 0.34 -5.31; Rh 0.85 1.02 -2.24; Rh -0.83 -1.04 -2.24; Rh 1.71 -1.39 -6.07; Rh 2.54 -0.34 -3.76; Rh 0.84 -2.42 -3.76; Rh -1.70 1.39 -3.00; Rh 1.72 2.09 -4.55; Rh -1.71 -2.10 -4.55"}}], "run_times": ["rev-vdW-DF2 single points on a crystal at several volumes in VASP, 2 runs (1 atoms): 361 to 364 s each on 16 vCPUs (AMD EPYC).", "RPBE single points on a crystal at several volumes in VASP, 2 runs (1 atoms): 19 to 28 s each on 16 vCPUs (AMD EPYC, Intel Xeon).", "BEEF-vdW single points on a crystal at several volumes in VASP, 2 runs (1 atoms): 242 to 347 s each on 16 vCPUs (AMD EPYC, Intel Xeon).", "r²SCAN+rVV10 single points on a crystal at several volumes in VASP, 2 runs (1 atoms): 82 to 100 s each on 16 vCPUs (AMD EPYC).", "a search with the learned potential PET-MAD, 5 runs (56 atoms): 38 to 77 s each on 16 vCPUs (AMD EPYC, Intel Xeon).", "rev-vdW-DF2 relaxation of a slab in VASP, with the learned potential PET-MAD choosing the steps, 6 runs (56 atoms): 1,282 to 1,997 s each on 16 vCPUs (AMD EPYC).", "rev-vdW-DF2 single point on a slab in VASP, with Bader's charges by critic2, 5 runs (56 atoms): 820 to 1,397 s each on 16 vCPUs (AMD EPYC).", "RPBE, BEEF-vdW and r²SCAN+rVV10 single points on a slab in VASP, 5 runs (56 atoms): 3,254 to 5,957 s each on 16 vCPUs (AMD EPYC, Intel Xeon).", "rev-vdW-DF2 test for spin in VASP, 5 runs (56 atoms): 3,573 to 11,720 s each on 16 vCPUs (AMD EPYC, Intel Xeon)."]}